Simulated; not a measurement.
{"formula": "Nb2FePd", "space_group": "P4/mmm", "property": "Bader charges", "method": {"name": "r²SCAN, with Bader's analysis of the density", "program": "our DFT code", "known_error": "In our tests on over 100 crystals, our DFT code's and VASP's mean charges of an element differed by 0.01 e in the median, and by about 0.3 e at most, in perchlorates, where our DFT code's match a calculation with all the electrons."}, "notes": ["A Bader charge is not an oxidation state: in a salt it's usually smaller, and in an alloy it also counts how the atoms share the space.", "Our own script averages the atoms' charges, and gives any maximum of the density on a bond between two like atoms of a non-metal or metalloid to those atoms.", "Electrons between the atoms, as in an electride, count as an atom's unless the density has a maximum there.", "The remaining notes are on the crystal's structure and ground state.", "r²SCAN puts the magnetic metals Cr, Fe and Co too low in energy beside many of their compounds, so one that has been made can seem unstable, most of all where that element is among its competing phases.", "r²SCAN can give a metal moments that are too large, or that the real one lacks, and can choose the wrong order."], "values": {"mean_charges_e": {"Nb": 0.79, "Fe": -0.68, "Pd": -0.91}, "mean_basin_volumes_Å3": {"Nb": 14.7, "Fe": 13.7, "Pd": 18.6}}, "structure": {"cell": {"a": 2.883, "c": 7.412}, "sites": [["Nb", "2g", 0, 0, 0.2252], ["Fe", "1c", 0.5, 0.5, 0], ["Pd", "1d", 0.5, 0.5, 0.5]], "relaxed_in": "r²SCAN", "starting_structure": "a calculated one from the Alexandria database"}, "ground_state": {"method": "r²SCAN", "program": "our DFT code", "energy_above_hull_meV_per_atom": 95, "magnetic_order": "ferromagnetic"}, "run_times": {"this_property": ["Our DFT code, r²SCAN single point with Bader charges (4 atoms, 4,096 k-points, spin-polarised): 52 s on 4 vCPUs (AMD EPYC)."]}}